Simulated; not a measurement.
{"formula": "HfZr2Pt", "space_group": "P4/mmm", "property": "plasma frequency and Fermi velocity", "method": {"name": "r²SCAN", "program": "The DFT code and BoltzTraP2 26.3.1", "known_error": "In our tests on 28 metals, its plasma frequencies missed the measured ones by 13% in the median and were mostly too high, most of all in the magnets Fe and FeSn, at 1.7 and 2.6 times the measured."}, "notes": ["BoltzTraP2 interpolated the bands from 228 irreducible k-points. The sums over the Fermi surface are at 300 K, without spin–orbit coupling. The plasma frequency is Drude's, unscreened. All electrons are taken to have one mean free path λ, which isn't calculated. Correlations that make electrons heavier are left out."], "structure": {"cell": {"a": 3.344, "c": 7.298}, "sites": [["Hf", "1a", 0, 0, 0], ["Zr", "2h", 0.5, 0.5, 0.2734], ["Pt", "1b", 0, 0, 0.5]], "relaxed_in": "r²SCAN", "starting_structure": "a calculated one from the Alexandria database"}, "values": {"plasma_frequency_eV": 4.13, "rms_fermi_velocity_1e5_m_per_s": 3.81, "resistivity_times_mean_free_path_1e-16_ohm_m2": 11.9, "lowest_plasma_frequency_eV": 3.3, "highest_plasma_frequency_eV": 4.49, "resistivity_times_mean_free_path_along_best_axis_1e-16_ohm_m2": 10.2, "resistivity_times_mean_free_path_along_worst_axis_1e-16_ohm_m2": 17.6}, "ground_state": {"method": "r²SCAN", "program": "dft", "energy_above_hull_meV_per_atom": 82, "magnetic_order": "none"}, "notes_on_the_results": {"notes": ["The plasma frequency is 4.49 eV in the ab plane and 3.30 along c, with a root mean square of 4.13. On their own k-mesh, these sums have 0.92 states per eV and atom at the Fermi level.", "The resistivity times λ is 10.2 × 10⁻¹⁶ Ω m² in the ab plane and 17.6 along c, with a harmonic mean of 11.9."]}, "run_times": {"this_property": ["r²SCAN single point with band energies, 3 runs (4 atoms, 576 k-points): from 10 s (bands at 105 k-points) to 18 s (bands at 320 k-points) on 4 vCPUs (Intel Xeon), summing to 42 s.", "BoltzTraP2, band interpolation and Boltzmann transport, 2 runs (4 atoms, 5 bands): 4 s (228 irreducible k-points) and 5 s (105 irreducible k-points) on 4 vCPUs (AMD EPYC).", "Together these used 3.4 vCPU-minutes."]}}